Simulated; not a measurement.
{"formula": "Sc2Pd9Cu", "space_group": "P4/mmm", "property": "Bader charges", "method": {"name": "r²SCAN, with Bader's analysis of the density", "program": "our DFT code", "known_error": "In our tests on over 100 crystals, our DFT code's and VASP's mean charges of an element differed by 0.01 e in the median, and by about 0.3 e at most, in perchlorates, where our DFT code's match a calculation with all the electrons."}, "notes": ["Sites are numbered by element in the order of the structure's list, and are given only where an element's atoms differ by 0.05 e or more.", "A Bader charge is not an oxidation state: in a salt it's usually smaller, and in an alloy it also counts how the atoms share the space.", "Our own script averages the atoms' charges, and gives any maximum of the density on a bond between two like atoms of a non-metal or metalloid to those atoms.", "Electrons between the atoms, as in an electride, count as an atom's unless the density has a maximum there."], "structure": {"cell": {"a": 3.936, "c": 11.776}, "sites": [["Sc", "2g", 0, 0, 0.3279], ["Pd", "1c", 0.5, 0.5, 0], ["Pd", "2e", 0, 0.5, 0.5], ["Pd", "2h", 0.5, 0.5, 0.3309], ["Pd", "4i", 0, 0.5, 0.1604], ["Cu", "1a", 0, 0, 0]], "relaxed_in": "r²SCAN", "starting_structure": "a calculated one from the Alexandria database"}, "values": {"mean_charges_e": {"Sc": 1.67, "Pd": -0.4, "Cu": 0.3}, "charges_of_unlike_sites_e": {"Pd1": -0.14, "Pd2": -0.52, "Pd3": -0.53, "Pd4": -0.34}, "mean_basin_volumes_Å3": {"Sc": 9.8, "Pd": 16.8, "Cu": 11.6}}, "ground_state": {"method": "r²SCAN", "program": "our DFT code", "energy_above_hull_meV_per_atom": 26, "magnetic_order": "none"}, "run_times": {"this_property": ["Our DFT code, r²SCAN single point with Bader charges (12 atoms, 486 k-points): 47 s on 4 vCPUs (Intel Xeon)."]}}